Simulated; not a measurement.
{"material": "amorphous As₂₁S₇₉", "family": "chalcogenide glasses", "design": {"Ge": 0, "As": 21, "Sb": 0, "Si": 0, "Ga": 0, "chalcogens": {"S": 100}}, "nominal_atomic_percent": {"As": 21, "S": 79.0}, "method": "A learned potential (a NEP fitted to r²SCAN-D3) cooled 16 melts of about 400 atoms from 1400 K at 0.5 K/ps in LAMMPS. The melts were cooled under 0.1 GPa, which was then released. The densities and neighbours are the potential's, at 300 K, over the 16 that stayed amorphous. The mean coordination counts an atom's neighbours, which lie within 1.18 times the sum of the covalent radii. The neighbours are counted in the same way. The rest are means over small cells, which the potential quenched faster. r²SCAN-D3 in the DFT code relaxed the atoms without spin, in a cell whose volume the potential had set, and HSE06 was run on the result. A gap lies between a cell's highest filled and lowest empty levels at Γ. The gap without tail states leaves about four orbitals per hundred atoms out of each band. The formation energy is from the elements' crystals, with no correction. The quench is many orders of magnitude faster than any real melt's, and the glass has no hydrogen or pores, so a deposited film may be denser or lighter. This composition may crystallise or unmix when it is really melted. In tests r²SCAN-D3 lowered the potential's resting cells by 20 to 75 meV/atom, so the potential's structures are approximate.", "check_against_measurements": {"summary": "This method's density was compared with 44 bulk chalcogenide glasses. It was 5% low on average and 12% low at worst, and a change between any two was off by 4.4% (root mean square). Between like glasses of one series it did no better than keeping the volume of an atom constant. The error follows the composition, for a reason that is unchecked. Ge–As–Se glasses with at most 25% Ge and at least 60% Se were 6 to 10% too light and GeS₂ 12%, while selenides with 33 to 40% Ge were within 2%, glasses with Ga within about 3%, and tellurides 0 to 5% too light. The number density is the same quantity over the known mean mass, so it has the same errors. No deposited film was compared, and nor was any gap, formation energy or coordination number.", "properties": {"density": {"bar": "met", "least_change_taken_as_resolved": "13%"}, "number density": {"bar": "met", "least_change_taken_as_resolved": "13%"}}}, "density_g_per_cm3": {"mean": 2.481, "standard_error": 0.005}, "atoms_per_nm3": {"mean": 36.394, "standard_error": 0.076}, "mean_coordination": {"mean": 2.21, "standard_error": 0.001}, "formation_energy_ev_per_atom": {"mean": 0.019, "standard_error": 0.003}, "r2scan_gap_ev": {"mean": 0.952, "standard_error": 0.203}, "r2scan_gap_without_tail_states_ev": {"mean": 2.155, "standard_error": 0.032}, "hse06_gap_ev": {"mean": 1.41, "standard_error": 0.285}, "hse06_gap_without_tail_states_ev": {"mean": 2.838, "standard_error": 0.031}, "each_glass_density_g_per_cm3": [2.508, 2.498, 2.485, 2.43, 2.477, 2.474, 2.482, 2.473, 2.492, 2.461, 2.461, 2.495, 2.477, 2.494, 2.518, 2.48], "neighbours": {"As": {"As": {"number": 0.001, "distance_angstrom": 2.764}, "S": {"number": 3.016, "distance_angstrom": 2.295}}, "S": {"As": {"number": 0.802, "distance_angstrom": 2.295}, "S": {"number": 1.194, "distance_angstrom": 2.06}}}, "small_cells": {"asked": 6, "relaxed": 6, "with_hse06": 6, "whose_relaxation_ended_early": 0, "with_crystalline_order": 0}, "run_times": ["a learned potential's quench at 0.5 K/ps in LAMMPS, 4 melts to a run, 4 runs (400 atoms): 3,907 to 7,066 s each on 4 vCPUs (AMD EPYC, Intel Xeon).", "a learned potential's quench of 6 small cells in LAMMPS (78 atoms): 296 s on 4 vCPUs (Intel Xeon).", "r²SCAN-D3 relaxation, 6 runs (77 to 83 atoms): 158 to 377 s each on 16 vCPUs (AMD EPYC, Intel Xeon).", "r²SCAN-D3 single point, 6 runs (77 to 83 atoms): 6 to 18 s each on 16 vCPUs (AMD EPYC, Intel Xeon).", "HSE06 single point, 6 runs (77 to 83 atoms): 15 to 34 s each on 16 vCPUs (AMD EPYC, Intel Xeon)."]}